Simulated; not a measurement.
{"formula": "Mn2N", "space_group": "C2/m", "property": "electric field gradients and quadrupole couplings", "method": {"name": "r²SCAN", "program": "dft", "known_error": "In our tests on 74 crystals, none a known magnet or with a U, 83 quadrupole couplings lay typically 10% from the measured ones, but small ones can be far off, and in four salts with nearly degenerate d orbitals Fe's Mössbauer splittings were mostly 1.6 to 3 times too large."}, "notes": ["The gradients are for atoms at rest. Vzz is the tensor's principal value of largest size. A coupling is the size of eQVzz/h, for the isotope's tabulated quadrupole moment Q (Stone, IAEA, INDC(NDS)-0833, 2021).", "The gradients are those of the magnetic state, whose order, uneven filling of the orbitals or slight distortion can give a site a gradient or an asymmetry that the structure's symmetry forbids. Where it makes a site's atoms differ, the largest is given. An NQR line leaves out the hyperfine field of that order, which would split it.", "The remaining notes are on the crystal's structure and ground state.", "r²SCAN can give a metal moments that are too large, or that the real one lacks, and can choose the wrong order.", "r²SCAN's large moments on Mn made several metals' volumes over 5% too large in our tests."], "caution": "Some of these results are doubtful; see the notes after them.", "values": {"sites": {"Mn": {"Vzz_1e21_V_per_m2": 1.64, "asymmetry": 0.97, "Vzz_axis": "at 63° to its shortest bond (to N)", "isotope": "55Mn", "quadrupole_coupling_size_MHz": 13.1, "highest_NQR_line_MHz": 3.48}, "N": {"Vzz_1e21_V_per_m2": 0.83, "asymmetry": 0.67, "isotope": "14N", "quadrupole_coupling_size_MHz": 0.41, "highest_NQR_line_MHz": 0.376}}}, "structure": {"cell": {"a": 4.834, "b": 3.03, "c": 4.527, "beta": 92.1}, "sites": [["Mn", "4i", 0.3201, 0, 0.743], ["N", "2a", 0, 0, 0]], "relaxed_in": "r²SCAN", "starting_structure": "a calculated one from the Materials Project"}, "ground_state": {"method": "r²SCAN", "program": "dft", "energy_above_hull_meV_per_atom": 4, "magnetic_order": "antiferromagnetic"}, "notes_on_the_results": {"notes": ["By Löwdin's projections, Mn's d orbitals hold 5.53 electrons, and dxy + dx²−y² − (dxz + dyz)/2 − dz² is +0.05, with z along the axis of Vzz. These counts move charge from anions to cations, so they compare only between sites with like neighbours, and to about 0.03 electron. A positive imbalance makes Vzz more positive, but uneven p orbitals, which aren't counted, often outweigh it.", "At N, a coarser mesh of k-points may change the gradient by up to a quarter, or by 0.04 × 10²¹ V/m² where it is small.", "Where the asymmetry is near 1, Vzz's sign and axis say little.", "The remaining notes are on the crystal's structure and ground state.", "The crystal's relaxation began in space group P-3m1 with 3 atoms in the primitive cell, and didn't keep that symmetry."]}, "run_times": {"this_property": ["r²SCAN single point with electric field gradients, 2 runs (6 atoms, spin-polarised): 21 s (3,000 k-points) and 49 s (6,561 k-points) on 16 vCPUs (AMD EPYC).", "r²SCAN single point (6 atoms, 1,470 k-points, spin-polarised): 16 s on 16 vCPUs (AMD EPYC).", "Together these used 23 vCPU-minutes."]}}